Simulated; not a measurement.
{"formula": "Ba4BiO6", "space_group": "R-3c", "property": "vacancy", "of": {"defect": "O vacancy", "charge": 0}, "method": {"name": "r²SCAN supercell, relaxed in a fixed cell", "program": "dft", "known_error": "In 25 pure metals the vacancy's energy was 0.3 eV from the measured one on average and up to 1.1 eV off, and O's in twelve oxides 0.8 eV and up to 1.9; no alloy or metallic compound was checked, and of magnetic compounds only two oxides, whose O vacancies were 0.3 and 0.9 eV too high."}, "notes": ["The values leave out spin–orbit coupling.", "The remaining notes are on the crystal's structure and ground state.", "Without a U, r²SCAN can turn an insulating oxide or halide with moments into a metal.", "r²SCAN can give a metal moments that are too large, or that the real one lacks, and can choose the wrong order."], "caution": "The crystal's structure or ground state is in some doubt; see the notes after the results.", "values": {"formation_energy_with_its_atom_put_in_its_element_eV": null, "element_as": null, "change_of_net_moment_muB": null}, "structure": {"cell": {"a": 10.596, "c": 12.969}, "sites": [["Ba", "6a", 0, 0, 0.25], ["Ba", "18e", 0.3596, 0, 0.25], ["Bi", "6b", 0, 0, 0], ["O", "36f", 0.0271, 0.1874, 0.3974]], "relaxed_in": "r²SCAN", "starting_structure": "a calculated one from the Alexandria database"}, "ground_state": {"method": "r²SCAN", "program": "dft", "energy_above_hull_meV_per_atom": 36, "magnetic_order": "ferromagnetic", "kind_of_order_is_decided_in_this_method": false}, "notes_on_the_results": {"notes": ["Its energy isn't settled. The crystal itself has a lower form, into which the defect lets it relax. With the atom put back, the supercell of 66 atoms relaxes to 21 meV per atom under the crystal, or 1.38 eV in all. There O has moved furthest, by 0.32 Å, and to within 0.1 Å the space group is P-3. In a supercell of 66 atoms that repeats every 10.6 Å, the calculation gave 2.76 eV for the vacancy, against O₂ molecules. The vacancy is set against the supercell relaxed without it, which lies 1.38 eV under the undistorted crystal. The cell's net moment changed by −3.39 μB. A lone vacancy's energy in this crystal may be very different, so nothing here counts as a value. A learned potential (PET-OMat) finds the crystal itself ready to distort, as DFT does, so DFT started from the undistorted crystal. Other minima weren't looked for, and one may be lower.", "The remaining notes are on the crystal's structure and ground state.", "The magnetic order is undecided, since a rougher run with opposed spins, which are slight within the atomic spheres, ended near or below parallel spins and wasn't followed up.", "The ground state's Fermi level lies about 0.7 eV above a gap of about 0.8 eV, with 2 electrons between them for every 22 atoms, and about 0.6 eV below a gap of about 1.3 eV, with 2 holes between them for every 22 atoms.", "By the formula's charges, its Bi has a partly filled s shell, so in the real crystal those ions may split into two valences, and have no moments. In our tests the lowest forms of BaBiO₃, SrBiO₃ and BiO₂ had two Bi sites and no moments."]}, "run_times": {"this_property": ["The learned potential PET-OMat, relaxations of a supercell with a vacancy (65 atoms, 1 defect position): 68 s on 16 vCPUs (AMD EPYC).", "r²SCAN relaxation in a fixed cell, 3 runs (18 k-points, spin-polarised): from 3.9 min (66 atoms, 12 steps) to 9.0 min (65 atoms, 24 steps) on 16 vCPUs (AMD EPYC), summing to 18 min.", "r²SCAN single point, 2 runs: 33 s (22 atoms, 432 k-points, spin-polarised) and 5.1 min (66 atoms, 144 k-points) on 16 vCPUs (AMD EPYC).", "r²SCAN single point (22 atoms, 54 k-points, spin-polarised): 30 s on 4 vCPUs (AMD EPYC).", "r²SCAN single point (65 atoms, 144 k-points, spin-polarised): 6.0 min on 32 vCPUs (AMD EPYC).", "Together these used 9.9 vCPU-hours.", "Its runs, timed or not, include those on the perfect crystal, but not any shared ones behind its element's energy."]}}